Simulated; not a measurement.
{"formula": "ZrGe2O6", "space_group": "C2/c", "property": "surface energy and band edges", "of": {"face": "(1 1 0)", "termination": "O, with O at 0.29 Å and Zr at 0.37 Å beneath it as cut"}, "method": {"name": "r²SCAN on a slab, with HSE06 for the band edges that are marked so", "program": "dft", "known_error": "In our tests on ten faces, ionisation energies were on average 0.4 eV off in HSE06 and 0.8 in r²SCAN, and up to 1.1 and 1.7 too low (MgO), and seven faces' affinities 0.3 and 0.4 eV off on average, and up to 0.9 and 1.2; the surface energy is untested."}, "notes": ["The band edges are the crystal's own, and leave out the face's states in the gap.", "The cut breaks 10.5 Zr–O (2.13 to 2.23 Å) bonds per nm², for the two new faces together.", "The slab is bare and stoichiometric. A learned potential (PET-OMat) chose its cut and starting positions, from which r²SCAN relaxed it, with its middle held. A reconstruction may have been missed.", "The remaining notes are on the crystal's structure and ground state.", "The gap in r²SCAN is typically 20 to 30% too narrow, by our tests."], "caution": "Some of these results are doubtful; see the notes after them.", "values": {"surface_energy_J_per_m2": 0.89, "ionisation_energy_eV": 7.56, "electron_affinity_eV": 2.73, "ionisation_energy_hse06_eV": 8.39, "electron_affinity_hse06_eV": 2.33, "gap_at_face_eV": 4.6, "filled_surface_states_above_valence_top_eV": 0.24, "tensile_surface_stress_averaged_over_directions_N_per_m": 1.7, "outer_atoms_move_out_from_slab_middle_A": {"O": 0.14}}, "structure": {"cell": {"a": 10.239, "b": 9.358, "c": 5.659, "beta": 109.38}, "sites": [["Zr", "4e", 0, 0.1094, 0.25], ["Ge", "8f", 0.2014, 0.4182, 0.2507], ["O", "8f", 0.1159, 0.0618, 0.6303], ["O", "8f", 0.1339, 0.492, 0.9538], ["O", "8f", 0.1455, 0.2426, 0.23]], "relaxed_in": "r²SCAN", "starting_structure": "a calculated one from the Alexandria database", "slab": {"atoms": 54, "thickness_A": 20.2, "surface_cell": {"a": 5.66, "b": 6.94, "gamma": 75.8}}}, "ground_state": {"method": "r²SCAN", "program": "dft", "energy_above_hull_meV_per_atom": 69, "magnetic_order": "none"}, "notes_on_the_results": {"notes": ["The surface stress isn't converged with thickness: a thinner slab gives 2.2 N/m.", "Another cut of this face gives 0.86 J/m²."]}, "run_times": {"this_property": ["The learned potential PET-OMat, first guess at the structure, which DFT may not use (18 atoms): 12 s on 4 vCPUs (AMD EPYC).", "The learned potential PET-OMat, screening and relaxations of candidate slabs, 4 runs: from 2.2 min (at most 128 atoms, 1 face) to 15 min (at most 128 atoms, 14 faces) on 16 vCPUs, summing to 29 min.", "r²SCAN relaxation in a fixed cell, 8 runs (cell with vacuum): from 16 s (36 atoms, 9 k-points, 6 steps) to 65 s (90 atoms, 9 k-points, 7 steps) on 16 vCPUs (AMD EPYC), summing to 4.3 min.", "r²SCAN single point, 10 runs (cell with vacuum): from 12 s (36 atoms, 12 k-points) to 43 s (90 atoms, 9 k-points) on 16 vCPUs (AMD EPYC), summing to 3.7 min.", "r²SCAN single point, 5 runs: from 14 s (18 atoms, 48 k-points) to 23 s (36 atoms, 6 k-points, cell with vacuum) on 4 vCPUs (AMD EPYC), summing to 92 s.", "r²SCAN single point with band energies, 4 runs (cell with vacuum): from 37 s (54 atoms, 12 k-points, bands at 29 k-points) to 96 s (90 atoms, 12 k-points, bands at 18 k-points) on 16 vCPUs (AMD EPYC), summing to 4.5 min.", "r²SCAN single point with band energies, 2 runs (18 atoms, bands at 1 k-point): 10 s (24 k-points) and 11 s (36 k-points) on 4 vCPUs (AMD EPYC).", "HSE06 single point with band energies (18 atoms, 24 k-points, bands at 1 k-point): 18 s on 16 vCPUs (AMD EPYC).", "HSE06 single point, 4 runs (cell with vacuum): from 4.6 min (36 atoms, 6 k-points) to 17 min (54 atoms, 6 k-points) on 16 vCPUs (AMD EPYC), summing to 37 min.", "Together these used 21 vCPU-hours.", "These runs were for 4 cuts of its faces together."]}}